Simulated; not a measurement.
{"formula": "Sr2Sn", "space_group": "Pnma", "property": "point defect", "of": {"defect": "B on Sn's site"}, "method": {"name": "r²SCAN supercell at one k-point, searched from several starting structures in PBEsol, corrected for its size, and set against HSE06's band edges", "program": "VASP 6.6.1, with our DFT code for the band edges and the permittivity, and pydefect 0.10.1 for the correction", "known_error": "Twenty-four acceptors' levels were 0.26 eV from measured ones on average, and mostly too deep; formation energies were 0.5 eV off for Schottky and Frenkel pairs, nearly all in halides, and a like calculation of neutral oxygen vacancies was 0.8 eV off."}, "notes": ["Charges from +1 to −1 were calculated, in a supercell of 48 atoms whose images lie 13.2 Å apart. There, at one mean-value k-point, away from Γ, VASP relaxed nine defect structures with PBEsol, and then, with r²SCAN, the best at each charge that the defect held. A relaxation stops, often at its first step in the second functional, once it is predicted to gain under 4 meV more in the first or 8 meV in the second, and that gain is counted. One that runs out of steps may have up to 50 meV left. The size correction (after Kumagai and Oba) uses a static permittivity of 21 to 25 by axis, from our DFT code's perturbation theory with r²SCAN. That functional gives this crystal a direct gap of only 0.52 eV, so the permittivity is a rough one, from a coarse k-mesh that avoids the points of high symmetry."], "caution": "The crystal's structure or ground state is in some doubt; see the notes after the results.", "structure": {"cell": {"a": 8.462, "b": 5.377, "c": 10.102}, "sites": [["Sr", "4c", 0.0205, 0.25, 0.1793], ["Sr", "4c", 0.1544, 0.25, 0.5745], ["Sn", "4c", 0.2518, 0.25, 0.8941]], "relaxed_in": "r²SCAN", "starting_structure": "a measured one from the Crystallography Open Database"}, "values": {"host_band_gap_eV": 0.59, "stable_charges": [0, -1], "transition_levels": [{"charges": "0/-1", "above_valence_band_eV": 0.5, "below_conduction_band_eV": 0.09}], "formation_energy_with_fermi_level_at_valence_band_top_eV": {"+1": 2.73, "0": 2.39, "-1": 2.89}, "formation_energy_with_fermi_level_in_mid_gap_eV": 2.39, "growth_for_these_energies": {"favours_the_defect": "most", "chemical_potentials_from_elements_at_0_K_eV": {"B": -0.61, "Sn": -2.26}, "in_equilibrium_with": ["elemental Sr", "solid SrB₆ from the Materials Project"]}, "unpaired_electrons": {"0": 1, "-1": 0}}, "ground_state": {"method": "r²SCAN", "program": "our DFT code", "energy_above_hull_meV_per_atom": 0, "magnetic_order": "none"}, "notes_on_the_results": {"notes": ["Aligned by the mean electrostatic potential, HSE06's valence-band top lies 0.10 eV below r²SCAN's, and its conduction-band bottom 0.03 eV below r²SCAN's, whose gap is 0.52 eV with the supercell's settings. These values leave out spin–orbit coupling, which narrows the ground state's gap by 0.02 eV. Unless it is said below, a deep level stays put while those edges move, so its depth changes by that edge's shift.", "No positive state was found to be stable in the gap (though the crossing (+1/0) lies only 0.34 eV inside the valence band).", "At a charge of −1, it has 7 Sr at 2.98 to 3.53 Å, where Sn had 9 Sr at 3.33 to 3.96 Å (of which 2 Sr are now 4.32 to 4.36 Å away), and lies 0.3 Å off the site. At a charge of 0, with one unpaired electron and 58% of the atoms' spin on one B, it has 7 Sr at 2.96 to 3.68 Å, where Sn had 9 Sr at 3.33 to 3.96 Å (of which 2 Sr are now 4.35 Å away), and lies 0.3 Å off the site.", "At a charge of +1, where it isn't stable, the last carriers may be the band's own, which only so small a cell holds near the defect. The level (0/−1) lies so near the conduction-band bottom that the charge −1 may not be stable. Only the nearest neighbours are listed, so longer bonds may be left out.", "The remaining notes are on the crystal's structure and ground state.", "Learned potentials relaxed some other structures of this formula and put them higher, and DFT didn't calculate them, so one may still be lower.", "At its size, the gap in r²SCAN is typically 20 to 40% too narrow, by our tests, and can be under half the real one."]}, "run_times": {"this_property": ["Our DFT code, r²SCAN single point, 2 runs (12 atoms): 14 s (24 k-points) and 25 s (90 k-points) on 4 vCPUs (Intel Xeon).", "Our DFT code, HSE06 single point with band energies (12 atoms, 32 k-points, bands at 2 k-points): 91 s on 32 vCPUs (AMD EPYC).", "Our DFT code, r²SCAN single point with band energies (12 atoms, 54 k-points, bands at 4 k-points): 20 s on 4 vCPUs (Intel Xeon).", "Our DFT code, r²SCAN DFPT permittivity and Born charges with their ground state (12 atoms, 24 k-points): 2.7 min on 16 vCPUs (AMD EPYC).", "Our DFT code, r²SCAN DFPT Γ-point phonons with their ground state (12 atoms, 24 k-points): 6.1 min on 16 vCPUs (AMD EPYC).", "pydefect, finite-size charge corrections, 10 runs: 2 to 3 s each on 4 vCPUs, summing to 23 s.", "Its runs, timed or not, include those on the perfect crystal, and any on an element, but not those behind its hull of competing phases."]}}